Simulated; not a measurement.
{"formula": "CsNdNb2O7", "space_group": "Pmc2_1", "property": "electric field gradients and quadrupole couplings", "method": {"name": "r²SCAN", "program": "our DFT code", "known_error": "In our tests on 74 crystals, 83 quadrupole couplings of various elements lay typically 10% from the measured ones, and within 25% four times in five, though small ones can be far off."}, "notes": ["The gradients are for atoms at rest. Vzz is the tensor's principal value of largest size. A coupling is the size of eQVzz/h, for the isotope's tabulated quadrupole moment Q (Stone, IAEA, INDC(NDS)-0833, 2021). A site's number counts its element's sites in the structure's order.", "Any hyperfine field from the 4f moments of Nd is left out.", "The remaining notes are on the crystal's structure and ground state.", "Nd is calculated as trivalent, with its 4f electrons held in the core, so their moment and levels are left out. Its PAW file is pslibrary's, regenerated with an added f projector that was set by agreement with VASP.", "The gap in r²SCAN is usually too narrow, but the 4f levels that are left out, above all Pr's and Tb's, can really lie inside a wide gap, and make the real one narrower still."], "caution": "Some of these results are doubtful; see the notes after them.", "structure": {"cell": {"a": 11.315, "b": 5.441, "c": 5.48}, "sites": [["Cs", "2a", 0, 0.2378, 0], ["Nd", "2b", 0.5, 0.2502, 0.0234], ["Nb", "4c", 0.2985, 0.249, 0.4875], ["O", "2b", 0.5, 0.1774, 0.4601], ["O", "4c", 0.1445, 0.2993, 0.4954], ["O", "4c", 0.3098, 0.0531, 0.1742], ["O", "4c", 0.3556, 0.4674, 0.7571]], "relaxed_in": "r²SCAN", "starting_structure": "a measured one from the Crystallography Open Database"}, "values": {"sites": {"Cs": {"Vzz_1e21_V_per_m2": -1.52, "asymmetry": 0.81, "isotope": "133Cs", "quadrupole_coupling_size_MHz": 0.126, "highest_NQR_line_MHz": 0.025}, "Nd": {"Vzz_1e21_V_per_m2": null}, "Nb": {"Vzz_1e21_V_per_m2": -4.09, "asymmetry": 0.45, "Vzz_axis": "towards a neighbouring O", "isotope": "93Nb", "quadrupole_coupling_size_MHz": 31.6, "highest_NQR_line_MHz": 5.19}, "O1": {"Vzz_1e21_V_per_m2": -1.25, "asymmetry": 0.35, "isotope": "17O", "quadrupole_coupling_size_MHz": 0.773, "highest_NQR_line_MHz": 0.227}, "O2": {"Vzz_1e21_V_per_m2": -3.96, "asymmetry": 0.08, "isotope": "17O", "quadrupole_coupling_size_MHz": 2.45, "highest_NQR_line_MHz": 0.733}, "O3": {"Vzz_1e21_V_per_m2": -2.71, "asymmetry": 0.99, "isotope": "17O", "quadrupole_coupling_size_MHz": 1.68, "highest_NQR_line_MHz": 0.444}, "O4": {"Vzz_1e21_V_per_m2": 2.45, "asymmetry": 0.9, "isotope": "17O", "quadrupole_coupling_size_MHz": 1.52, "highest_NQR_line_MHz": 0.408}}}, "ground_state": {"method": "r²SCAN", "program": "our DFT code", "energy_above_hull_meV_per_atom": 13, "magnetic_order_without_4f_moments": "none"}, "notes_on_the_results": {"notes": ["In 10²¹ V/m², Vzz comes out as −8.91 (asymmetry 0.62) at Nd. That isn't given as a value, since the 4f electrons are frozen as a round shell, which leaves out their own gradient.", "By Löwdin's projections, Nb's d orbitals hold 3.07 electrons, and dxy + dx²−y² − (dxz + dyz)/2 − dz² is −0.23, with z along the axis of Vzz. These counts move charge from anions to cations, so they compare only between sites with like neighbours, and to about 0.03 electron. A positive imbalance makes Vzz more positive, but uneven p orbitals, which aren't counted, often outweigh it.", "Where the asymmetry is near 1, Vzz's sign and axis say little."]}, "run_times": {"this_property": ["Our DFT code, r²SCAN single point with electric field gradients (22 atoms, 144 k-points): 15 s on 16 vCPUs (AMD EPYC).", "Our DFT code, r²SCAN single point (22 atoms, 144 k-points): 20 s on 16 vCPUs (AMD EPYC).", "Together these used 9.3 vCPU-minutes."]}}